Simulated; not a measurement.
{"material": "amorphous SiO₂/largely crystalline HfO₂ with an oxide layer of 75% Pr and 25% Sc", "family": "dipole layers between amorphous silica and largely crystalline hafnia", "design": {"dopant": "Pr", "codopant": "Sc", "share": 25}, "added_cations_1e14_per_cm2": {"Pr": 5.44, "Sc": 1.81}, "method": "Learned potentials made this structure. NEP89 quenched the two films, and PET-MAD relaxed them, and then, with every mass set to 25 u, melted the middle of the stack at 5000 K, held it at 3200 K for 4.5 ps, cooled it to 1400 K in 9 ps and then to 100 K, and relaxed it. r²SCAN in our DFT code at 500 eV (PAW, Γ point, dipole correction) then relaxed it for up to 12 steps, towards 0.12 eV/Å. Atoms tagged 0 stayed where the potentials put them, and those tagged 2 moved as one body. The undoped stacks' and crystalline oxides' values were calculated beforehand in our DFT code, with the same PAW files. A threshold shift is the vacuum step of a blank, which is the same stack with a layer of HfO₂, less this stack's. The learned potential is poor for open 4f shells, so it melted La in place of Pr, and only the DFT relaxation tells the two apart. There Pr is trivalent, with its 4f electrons held in the core, so their levels are left out of the gap.", "check_against_measurements": "This method missed its check: for six elements, differences between mean shifts were 0.32 V off, where 0.25 was allowed and predicting no change gives 0.44. That supports a large change's direction, and not its size. The other quantities are unchecked. No measured shift was compared for Pr. Measured with Sc alone, in other stacks: −0.05 V for a whole film of its oxide, with fixed charge taken out (Adachi et al., ECS Transactions 11(4), 157, 2007).", "limits": "There is no silicon channel, gate metal or fixed charge, and the layer was put at the interface by hand. The potentials have no explicit long-range electrostatics. PET-MAD's energies favour large dipoles more than r²SCAN's do, so it probably exaggerates differences between layers. The slab's free faces can set its gap. The melt's height is fixed by an assumed volume for each oxide, which the added thickness mostly repeats.", "note": "This is one small glass. Its step scatters from glass to glass by 0.6 to 1.2 V, depending on the layer, so only the mean of many is a prediction. A state's shares are as our DFT code divides it among the atoms, and another division would give other shares.", "caution": "Some of these results are doubtful; see the notes after them.", "zero_of_the_shifts": "The blank only adds HfO₂ to HfO₂, which should shift nothing, yet its vacuum step lies 0.26 ± 0.05 V from that of the stack with no layer, for an unknown cause. So the zero of these shifts is unsure by about that much, and those from the blank were mostly more negative than the measured ones.", "threshold_shift_of_all_cells_V": {"mean": -0.651, "standard_error": 0.072, "cells": 128, "mean_from_the_stack_with_no_layer": -0.387}, "r2SCAN": {"vacuum_step_hafnia_less_silica_eV": -1.837, "slab_gap_eV": 4.431, "highest_filled_state_shares": {"Si": 0.0, "O": 0.95, "Hf": 0.04, "Sc": 0.01, "Pr": 0.01}, "lowest_empty_state_shares": {"Si": 0.01, "O": 0.48, "Hf": 0.08, "Sc": 0.02, "Pr": 0.41}, "threshold_shift_V": 0.358, "largest_force_left_eV_per_angstrom": 0.083, "dopants": {"Pr": {"effective_coordination_number": 5.18, "oxygen_bond_angstrom": 2.406, "share_of_its_oxygens_on_Si": 0.43, "share_of_its_oxygens_on_Hf": 0.48}, "Sc": {"effective_coordination_number": 5.15, "oxygen_bond_angstrom": 2.101, "share_of_its_oxygens_on_Si": 0.3, "share_of_its_oxygens_on_Hf": 0.6}}, "Si_O_Si_bridges": 43, "oxygens_on_one_Si": 10, "O_O_bonds": 0}, "structure_from_the_learned_potentials": {"cell_angstrom": [10.5, 10.5, 29.0], "elements": "Si O Si O O O O O O Si O O Si O O O Si O O O Si O O O Si O O O O O Si O Si Si Si Si Si Si O O O O O Si Si O O O Si O O Si O Si Si O O Si O Si O O O O Si O O O O O Si O O Hf O O O O O O O O Hf Hf O Hf O O Hf O O O O O O O O O Hf Hf Hf Hf Hf Hf Hf O Hf O O O O O Hf Hf Hf Hf O O O Hf O O O Hf O O O Hf O O O O O Hf Hf O O O O Hf O Hf O O Sc O O Pr O Sc Pr Pr Pr O O O Pr O O O Pr O O O", "tags": "00101001100001000111111100000101000011100011011011010110011001000110111021122122111211212121211222121211122111121121221122221122221212211212122111111111111111111111", "positions_angstrom": [[4.132, 8.754, 5.755], [2.688, 8.373, 5.053], [8.43, 9.925, 12.354], [7.721, 10.191, 6.116], [8.866, 8.501, 11.715], [3.812, 10.216, 6.362], [1.936, 1.716, 5.873], [2.204, 1.593, 10.731], [3.288, 8.983, 12.061], [5.612, 3.394, 6.467], [0.353, 2.418, 7.963], [10.269, 0.332, 6.469], [8.254, 7.881, 8.29], [9.257, 2.746, 10.181], [8.756, 3.938, 7.725], [3.432, 5.638, 8.173], [9.342, 2.672, 8.556], [4.249, 10.452, 10.102], [1.283, 4.159, 11.264], [6.766, 2.83, 10.466], [4.084, 8.892, 10.665], [5.59, 5.181, 10.11], [4.67, 5.944, 12.432], [1.474, 6.332, 9.883], [0.407, 1.832, 6.425], [3.043, 1.366, 8.142], [9.001, 9.326, 8.273], [4.945, 4.82, 6.043], [0.233, 7.231, 5.374], [1.443, 6.285, 12.731], [9.237, 6.753, 5.813], [3.294, 8.084, 9.513], [8.638, 3.799, 6.098], [2.546, 6.866, 8.798], [3.883, 5.871, 6.618], [1.753, 7.31, 5.9], [0.927, 5.753, 11.279], [7.542, 9.228, 15.015], [4.283, 2.735, 10.062], [9.83, 2.774, 5.597], [2.514, 5.866, 5.723], [5.71, 3.415, 8.071], [9.784, 10.352, 13.158], [0.165, 1.098, 13.685], [7.04, 8.724, 5.897], [8.602, 8.016, 15.136], [0.428, 2.219, 12.543], [8.46, 1.379, 8.078], [5.6, 3.604, 9.678], [8.06, 0.621, 11.327], [4.424, 7.41, 6.643], [8.516, 7.004, 11.21], [5.634, 8.903, 5.092], [5.687, 6.357, 11.278], [8.062, 2.287, 11.262], [9.16, 6.843, 7.436], [8.917, 5.226, 5.385], [3.481, 1.358, 9.723], [8.035, 7.191, 9.687], [3.354, 1.25, 6.574], [6.888, 8.104, 7.418], [9.8, 6.017, 11.335], [7.098, 3.296, 5.801], [4.581, 2.198, 6.062], [8.854, 0.055, 7.228], [8.04, 2.811, 12.798], [2.8, 3.057, 13.107], [1.863, 7.658, 7.52], [7.219, 6.336, 11.907], [5.424, 7.927, 10.813], [1.84, 2.723, 11.832], [8.114, 7.74, 5.15], [9.177, 1.565, 23.893], [6.471, 1.267, 17.972], [3.594, 7.033, 15.123], [6.368, 1.562, 23.943], [9.178, 5.067, 23.89], [7.917, 8.48, 20.301], [1.438, 3.314, 22.131], [3.933, 8.563, 23.894], [5.242, 8.491, 20.129], [8.293, 5.088, 20.178], [1.326, 8.689, 18.589], [10.472, 10.312, 23.52], [5.694, 1.722, 16.218], [4.477, 3.384, 19.803], [3.928, 1.57, 23.889], [8.547, 4.586, 17.551], [7.805, 1.564, 22.42], [5.24, 1.406, 19.664], [3.969, 6.813, 21.934], [2.537, 10.347, 18.423], [9.184, 8.565, 23.893], [5.342, 5.237, 19.569], [2.87, 7.382, 17.994], [3.925, 5.067, 23.894], [6.367, 5.063, 23.944], [3.963, 3.32, 21.934], [6.672, 5.203, 17.786], [5.222, 6.814, 23.52], [4.342, 8.298, 16.424], [2.557, 5.065, 22.418], [8.816, 3.333, 19.144], [6.588, 8.513, 18.657], [4.015, 6.811, 19.76], [6.688, 3.314, 22.13], [10.475, 6.814, 23.515], [0.314, 3.377, 18.969], [8.145, 0.108, 15.657], [8.153, 1.604, 20.218], [1.274, 1.632, 16.768], [9.214, 3.313, 21.936], [9.241, 6.886, 19.819], [1.613, 1.809, 18.725], [7.805, 5.064, 22.419], [4.024, 10.245, 19.809], [9.217, 10.312, 21.936], [1.118, 5.064, 23.941], [2.509, 4.13, 15.57], [9.059, 10.288, 19.895], [1.118, 1.563, 23.947], [6.374, 8.565, 23.945], [6.691, 10.313, 22.128], [5.217, 3.314, 23.518], [9.965, 1.948, 14.902], [5.182, 9.907, 18.004], [6.693, 6.815, 22.133], [5.225, 10.312, 23.518], [1.441, 10.314, 22.131], [3.968, 10.311, 21.937], [7.781, 10.121, 18.322], [9.218, 6.815, 21.933], [3.228, 3.122, 18.263], [2.56, 8.565, 22.42], [2.554, 1.564, 22.42], [2.789, 1.528, 20.36], [2.858, 5.144, 20.174], [1.444, 6.816, 22.126], [0.23, 6.703, 18.493], [10.468, 3.313, 23.52], [8.026, 7.089, 18.113], [7.81, 8.564, 22.421], [1.125, 8.562, 23.943], [2.692, 8.532, 20.3], [9.625, 7.24, 16.594], [1.551, 0.424, 14.125], [0.312, 5.875, 15.816], [2.092, 8.528, 13.8], [6.175, 8.738, 15.757], [9.876, 0.609, 16.713], [4.389, 5.015, 14.369], [3.161, 1.509, 15.499], [7.624, 2.593, 15.13], [0.148, 9.025, 16.94], [8.429, 1.988, 17.464], [6.409, 3.291, 18.604], [1.734, 5.062, 17.632], [10.474, 0.565, 18.79], [6.172, 4.702, 15.954], [7.249, 9.65, 13.441], [0.757, 4.408, 14.172], [3.308, 9.696, 15.569], [5.403, 7.036, 17.85], [10.398, 8.682, 20.003]]}, "structure_after_r2SCAN": {"cell_angstrom": [10.5, 10.5, 29.0], "elements": "Si O Si O O O O O O Si O O Si O O O Si O O O Si O O O Si O O O O O Si O Si Si Si Si Si Si O O O O O Si Si O O O Si O O Si O Si Si O O Si O Si O O O O Si O O O O O Si O O Hf O O O O O O O O Hf Hf O Hf O O Hf O O O O O O O O O Hf Hf Hf Hf Hf Hf Hf O Hf O O O O O Hf Hf Hf Hf O O O Hf O O O Hf O O O Hf O O O O O Hf Hf O O O O Hf O Hf O O Sc O O Pr O Sc Pr Pr Pr O O O Pr O O O Pr O O O", "tags": "00101001100001000111111100000101000011100011011011010110011001000110111021122122111211212121211222121211122111121121221122221122221212211212122111111111111111111111", "positions_angstrom": [[4.132, 8.754, 5.755], [2.688, 8.373, 5.053], [8.368, 9.885, 12.215], [7.721, 10.191, 6.116], [8.896, 8.473, 11.612], [3.812, 10.216, 6.362], [1.936, 1.716, 5.873], [2.228, 1.535, 10.675], [3.388, 9.012, 12.0], [5.612, 3.394, 6.467], [0.353, 2.418, 7.963], [10.269, 0.332, 6.469], [8.254, 7.881, 8.29], [9.259, 2.731, 10.175], [8.756, 3.938, 7.725], [3.432, 5.638, 8.173], [9.342, 2.672, 8.556], [4.325, 10.455, 10.03], [1.332, 4.144, 11.227], [6.755, 2.85, 10.463], [4.159, 8.899, 10.604], [5.639, 5.205, 10.036], [4.603, 5.961, 12.266], [1.444, 6.349, 9.859], [0.407, 1.832, 6.425], [3.043, 1.366, 8.142], [9.001, 9.326, 8.273], [4.945, 4.82, 6.043], [0.233, 7.231, 5.374], [1.424, 6.256, 12.693], [9.237, 6.753, 5.813], [3.325, 8.063, 9.507], [8.638, 3.799, 6.098], [2.546, 6.866, 8.798], [3.883, 5.871, 6.618], [1.753, 7.31, 5.9], [0.919, 5.729, 11.236], [7.538, 9.138, 14.84], [4.284, 2.749, 10.062], [9.83, 2.774, 5.597], [2.514, 5.866, 5.723], [5.71, 3.415, 8.071], [9.691, 10.38, 13.015], [0.121, 1.065, 13.552], [7.04, 8.724, 5.897], [8.612, 7.931, 14.91], [0.453, 2.201, 12.445], [8.46, 1.379, 8.078], [5.602, 3.622, 9.661], [7.975, 0.58, 11.194], [4.424, 7.41, 6.643], [8.514, 6.961, 11.174], [5.634, 8.903, 5.092], [5.705, 6.378, 11.203], [8.044, 2.242, 11.207], [9.16, 6.843, 7.436], [8.917, 5.226, 5.385], [3.529, 1.349, 9.694], [8.026, 7.133, 9.656], [3.354, 1.25, 6.574], [6.888, 8.104, 7.418], [9.788, 5.955, 11.307], [7.098, 3.296, 5.801], [4.581, 2.198, 6.062], [8.854, 0.055, 7.228], [8.074, 2.734, 12.745], [2.859, 2.956, 13.017], [1.863, 7.658, 7.52], [7.215, 6.326, 11.897], [5.508, 7.954, 10.735], [1.872, 2.681, 11.746], [8.114, 7.74, 5.15], [9.178, 1.456, 23.661], [6.436, 1.139, 17.73], [3.563, 6.976, 14.95], [6.369, 1.454, 23.711], [9.179, 4.959, 23.658], [7.892, 8.367, 20.071], [1.439, 3.205, 21.899], [3.934, 8.455, 23.662], [5.227, 8.381, 19.897], [8.286, 4.972, 19.925], [1.307, 8.566, 18.384], [10.473, 10.203, 23.288], [5.647, 1.618, 15.988], [4.452, 3.243, 19.566], [3.929, 1.461, 23.657], [8.463, 4.432, 17.258], [7.806, 1.456, 22.188], [5.235, 1.282, 19.439], [3.97, 6.704, 21.702], [2.511, 10.227, 18.224], [9.185, 8.457, 23.662], [5.319, 5.106, 19.366], [2.845, 7.253, 17.775], [3.926, 4.959, 23.662], [6.368, 4.954, 23.712], [3.964, 3.212, 21.702], [6.609, 5.087, 17.562], [5.223, 6.705, 23.288], [4.331, 8.231, 16.236], [2.558, 4.957, 22.186], [8.797, 3.216, 18.882], [6.576, 8.394, 18.418], [4.008, 6.695, 19.526], [6.689, 3.206, 21.898], [10.476, 6.706, 23.283], [0.29, 3.289, 18.681], [8.132, 0.025, 15.465], [8.146, 1.507, 19.997], [1.289, 1.48, 16.563], [9.215, 3.204, 21.704], [9.215, 6.78, 19.596], [1.597, 1.699, 18.492], [7.806, 4.956, 22.188], [4.008, 10.135, 19.579], [9.218, 10.204, 21.704], [1.119, 4.956, 23.709], [2.488, 4.044, 15.414], [9.03, 10.189, 19.663], [1.119, 1.454, 23.715], [6.375, 8.457, 23.713], [6.692, 10.205, 21.896], [5.218, 3.206, 23.286], [9.968, 1.936, 14.78], [5.151, 9.799, 17.793], [6.694, 6.707, 21.901], [5.226, 10.204, 23.286], [1.442, 10.206, 21.9], [3.969, 10.202, 21.705], [7.757, 10.004, 18.105], [9.219, 6.707, 21.702], [3.202, 3.008, 18.026], [2.561, 8.457, 22.188], [2.555, 1.456, 22.188], [2.793, 1.438, 20.13], [2.827, 5.043, 19.933], [1.445, 6.707, 21.894], [0.206, 6.601, 18.294], [10.469, 3.204, 23.288], [8.003, 6.956, 17.888], [7.811, 8.456, 22.189], [1.126, 8.454, 23.711], [2.675, 8.409, 20.078], [9.595, 7.138, 16.393], [1.475, 0.329, 13.991], [0.251, 5.743, 15.675], [2.12, 8.483, 13.664], [6.214, 8.611, 15.648], [9.884, 0.488, 16.5], [4.322, 4.967, 14.198], [3.16, 1.478, 15.26], [7.619, 2.601, 15.042], [0.136, 8.928, 16.739], [8.403, 1.856, 17.273], [6.355, 3.17, 18.352], [1.717, 4.957, 17.467], [10.451, 0.478, 18.583], [6.101, 4.599, 15.719], [7.183, 9.545, 13.277], [0.727, 4.315, 14.024], [3.361, 9.65, 15.374], [5.368, 6.906, 17.659], [10.366, 8.586, 19.777]]}, "notes_on_the_results": {"known_limit": "Where our DFT code holds a lanthanide's 4f shell in the core, it uses pslibrary's PAW files with an added f projector. That projector was set by agreement with VASP, so a repeat in VASP isn't wholly independent. "}, "run_times": ["melt and quench of 2 cells with the learned potential PET-MAD, 64 runs (164 atoms): 2,229 to 6,141 s each on 4 vCPUs (AMD EPYC, Intel Xeon).", "r²SCAN relaxation in our DFT code, 128 runs (164 atoms): 141 to 1,591 s each on 16 vCPUs (AMD EPYC, Intel Xeon).", "HSE06 single point in our DFT code, 4 runs (164 atoms): 401 to 1,098 s each on 16 vCPUs (AMD EPYC, Intel Xeon)."]}